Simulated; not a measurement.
{"formula": "C12H12CuN2O7S", "space_group": "P-1", "property": "Bader charges", "method": {"name": "r²SCAN+rVV10, with Bader's analysis of the density", "program": "our DFT code", "known_error": "In our tests on over 100 crystals, our DFT code's and VASP's mean charges of an element differed by 0.01 e in the median, and by about 0.3 e at most, in perchlorates, where our DFT code's match a calculation with all the electrons."}, "notes": ["Sites are numbered by element in the order of the structure's list, and are given only where an element's atoms differ by 0.05 e or more.", "A Bader charge is not an oxidation state: in a salt it's usually smaller, and in an alloy it also counts how the atoms share the space.", "Our own script averages the atoms' charges, and gives any maximum of the density on a bond between two like atoms of a non-metal or metalloid to those atoms.", "The remaining notes are on the crystal's structure and ground state.", "r²SCAN binds monovalent Cu in oxides too weakly against divalent Cu and the metal, by about 0.1 eV for each Cu atom in our test against measurement. So it makes Cu₂O unstable against CuO and Cu, though the real one is stable.", "Without a U, the gap in r²SCAN+rVV10 of a compound with moments on an open d shell can be several times too narrow.", "r²SCAN+rVV10 can choose the wrong magnetic order, or give one to a crystal that really has none."], "structure": {"cell": {"a": 7.649, "b": 7.968, "c": 11.909, "alpha": 84.67, "beta": 78.33, "gamma": 68.58}, "sites": [["N", "2i", 0.006, 0.2103, 0.0274], ["N", "2i", 0.1712, 0.0642, 0.172], ["H", "2i", 0.031, 0.8207, 0.501], ["H", "2i", 0.0519, 0.0474, 0.2195], ["H", "2i", 0.109, 0.8266, 0.9309], ["H", "2i", 0.086, 0.3094, 0.4942], ["H", "2i", 0.1467, 0.6685, 0.1003], ["H", "2i", 0.0939, 0.6801, 0.3113], ["H", "2i", 0.118, 0.4265, 0.7855], ["H", "2i", 0.2841, 0.0419, 0.2114], ["H", "2i", 0.2312, 0.642, 0.6539], ["H", "2i", 0.2603, 0.369, 0.24], ["H", "2i", 0.4183, 0.3452, 0.8666], ["H", "2i", 0.4478, 0.1724, 0.0495], ["Cu", "2i", 0.3167, 0.0152, 0.4662], ["C", "2i", 0.0119, 0.6968, 0.073], ["C", "2i", 0.1326, 0.3546, 0.8667], ["C", "2i", 0.1655, 0.1602, 0.0738], ["C", "2i", 0.2434, 0.6086, 0.3154], ["C", "2i", 0.3004, 0.3071, 0.9127], ["C", "2i", 0.3182, 0.2115, 0.0144], ["C", "2i", 0.3339, 0.6952, 0.3706], ["C", "2i", 0.3364, 0.4362, 0.2758], ["C", "2i", 0.3545, 0.3225, 0.5698], ["C", "2i", 0.3778, 0.571, 0.665], ["C", "2i", 0.47, 0.3952, 0.6236], ["C", "2i", 0.4726, 0.6554, 0.7132], ["O", "2i", 0.0785, 0.2088, 0.4543], ["O", "2i", 0.1833, 0.4101, 0.5707], ["O", "2i", 0.2008, 0.9634, 0.6941], ["O", "2i", 0.225, 0.8516, 0.416], ["O", "2i", 0.2947, 0.8784, 0.881], ["O", "2i", 0.4376, 0.1657, 0.5206], ["O", "2i", 0.4922, 0.0374, 0.2726], ["S", "2i", 0.3599, 0.8818, 0.7557]], "relaxed_in": "r²SCAN+rVV10", "starting_structure": "a measured one from the Crystallography Open Database"}, "values": {"mean_charges_e": {"N": -1.35, "H": 0.3, "Cu": 1.27, "C": 0.3, "O": -1.3, "S": 3.38}, "charges_of_unlike_sites_e": {"N1": -1.39, "N2": -1.32, "H1": 0.64, "H2": 0.5, "H3": 0.55, "H4": 0.65, "H5": 0.11, "H6": 0.08, "H7": 0.1, "H8": 0.51, "H9": 0.12, "H10": 0.07, "H11": 0.08, "H12": 0.14, "C1": 0.45, "C2": 0.03, "C3": 1.11, "C4": -0.03, "C5": -0.02, "C6": 0.0, "C7": 0.7, "C8": -0.03, "C9": 1.66, "C10": -0.02, "C11": -0.02, "C12": -0.19, "O1": -1.22, "O2": -1.24, "O3": -1.41, "O4": -1.21, "O5": -1.41, "O6": -1.21, "O7": -1.42}, "mean_basin_volumes_Å3": {"N": 16.0, "H": 4.4, "Cu": 9.9, "C": 9.6, "O": 15.4, "S": 5.0}}, "ground_state": {"method": "r²SCAN+rVV10", "program": "our DFT code", "energy_above_hull_meV_per_atom": 204, "magnetic_order": "antiferromagnetic"}, "notes_on_the_results": {"notes": ["The basins leave out 2% of the cell, where the density is under 0.001 electrons per bohr³."]}, "run_times": {"this_property": ["Our DFT code, r²SCAN+rVV10 single point with Bader charges (70 atoms, 75 k-points, spin-polarised): 4.8 min on 16 vCPUs (AMD EPYC)."]}}